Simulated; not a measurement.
{"formula": "Ca5Al9", "space_group": "R-3m", "property": "plasma frequency and Fermi velocity", "method": {"name": "r²SCAN", "program": "The DFT code and BoltzTraP2 26.3.1", "known_error": "In our tests on 28 metals, its plasma frequencies missed the measured ones by 13% in the median and were mostly too high, most of all in the magnets Fe and FeSn, at 1.7 and 2.6 times the measured."}, "notes": ["BoltzTraP2 interpolated the bands from 213 irreducible k-points. The sums over the Fermi surface are at 300 K, without spin–orbit coupling. The plasma frequency is Drude's, unscreened. All electrons are taken to have one mean free path λ, which isn't calculated. Correlations that make electrons heavier are left out."], "structure": {"cell": {"a": 5.631, "c": 34.425}, "sites": [["Ca", "3a", 0, 0, 0], ["Ca", "6c", 0, 0, 0.1835], ["Ca", "6c", 0, 0, 0.2829], ["Al", "3b", 0, 0, 0.5], ["Al", "6c", 0, 0, 0.3723], ["Al", "18h", 0.1632, 0.8368, 0.1004]], "relaxed_in": "r²SCAN", "starting_structure": "a calculated one, made by putting other elements into a structure from the Materials Project or the Crystallography Open Database and relaxing it with the learned potential PET-OMat"}, "values": {"plasma_frequency_eV": 3.25, "rms_fermi_velocity_1e5_m_per_s": 4.48, "resistivity_times_mean_free_path_1e-16_ohm_m2": 22.4, "lowest_plasma_frequency_eV": 1.83, "highest_plasma_frequency_eV": 3.76, "resistivity_times_mean_free_path_along_best_axis_1e-16_ohm_m2": 17.3, "resistivity_times_mean_free_path_along_worst_axis_1e-16_ohm_m2": 55.5}, "ground_state": {"method": "r²SCAN", "program": "dft", "energy_above_hull_meV_per_atom": 11, "magnetic_order": "none"}, "notes_on_the_results": {"notes": ["The plasma frequency is 3.76 eV in the ab plane and 1.83 along c, with a root mean square of 3.25. On their own k-mesh, these sums have 0.45 states per eV and atom at the Fermi level.", "The resistivity times λ is 17.3 × 10⁻¹⁶ Ω m² in the ab plane and 55.5 along c, with a harmonic mean of 22.4."]}, "run_times": {"this_property": ["r²SCAN single point with band energies, 5 runs (14 atoms, 196 k-points): from 9 s (bands at 35 k-points) to 14 s (bands at 320 k-points) on 16 vCPUs (AMD EPYC), summing to 55 s.", "BoltzTraP2, band interpolation and Boltzmann transport, 3 runs (14 atoms, 6 bands): from 4 s (35 irreducible k-points) to 4 s (213 irreducible k-points) on 4 vCPUs (AMD EPYC), summing to 12 s.", "Together these used 15 vCPU-minutes."]}}